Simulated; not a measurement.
{"formula": "La2RhIn", "space_group": "Pnma", "property": "electric field gradients and quadrupole couplings", "method": {"name": "r²SCAN", "program": "dft", "known_error": "In our tests on 74 crystals, 83 quadrupole couplings of various elements lay typically 10% from the measured ones, and within 25% four times in five, though small ones can be far off."}, "notes": ["The gradients are for atoms at rest. Vzz is the tensor's principal value of largest size. A coupling is the size of eQVzz/h, for the isotope's tabulated quadrupole moment Q (Stone, IAEA, INDC(NDS)-0833, 2021).", "Spin–orbit coupling is left out, which can move the gradients at and beside In. In our tests it moved some heavy elements' by next to nothing, and Bi's in Bi₂Se₃ by over half."], "caution": "Some of these results are doubtful; see the notes after them.", "values": {"sites": {"La": {"Vzz_1e21_V_per_m2": -9.73, "asymmetry": 0.8, "isotope": "139La", "quadrupole_coupling_size_MHz": 48.5, "highest_NQR_line_MHz": 9.67}, "Rh": {"Vzz_1e21_V_per_m2": -14.9, "asymmetry": 0.25}, "In": {"Vzz_1e21_V_per_m2": 7.21, "asymmetry": 0.32, "Vzz_axis": "along b", "isotope": "115In", "quadrupole_coupling_size_MHz": 135, "highest_NQR_line_MHz": 22.3}}}, "structure": {"cell": {"a": 7.7, "b": 7.647, "c": 7.739}, "sites": [["La", "8d", 0.1721, -0.0017, 0.1762], ["Rh", "4c", 0.13, 0.25, 0.867], ["In", "4c", 0.4962, 0.25, 0.9926]], "relaxed_in": "r²SCAN", "starting_structure": "a guess, made by putting other elements into another crystal's structure, and relaxing or resizing it with learned potentials"}, "ground_state": {"method": "r²SCAN", "program": "dft", "energy_above_hull_meV_per_atom": 5, "magnetic_order": "none"}, "notes_on_the_results": {"notes": ["By Löwdin's projections, In's p orbital along the axis of Vzz holds 0.68 electrons, and the two across it 0.79 each on average. These counts move charge from anions to cations, so they compare only between sites with like neighbours, and to about 0.03 electron. In our tests an imbalance of under 0.2 electron followed the gradient poorly.", "At La and Rh, a coarser mesh of k-points may change the gradient by up to a quarter, or by 0.04 × 10²¹ V/m² where it is small."]}, "run_times": {"this_property": ["r²SCAN single point with electric field gradients, 2 runs (16 atoms): 17 s (200 k-points) and 29 s (432 k-points) on 16 vCPUs (AMD EPYC).", "r²SCAN single point (16 atoms, 200 k-points): 26 s on 16 vCPUs (AMD EPYC).", "Together these used 19 vCPU-minutes."]}}